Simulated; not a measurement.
{"formula": "BaCu6Te6Se", "space_group": "P2", "property": "electric field gradients and quadrupole couplings", "method": {"name": "r²SCAN", "program": "dft", "known_error": "In our tests on 74 crystals, 83 quadrupole couplings of various elements lay typically 10% from the measured ones, and within 25% four times in five, though small ones can be far off."}, "notes": ["The gradients are for atoms at rest. Vzz is the tensor's principal value of largest size. A coupling is the size of eQVzz/h, for the isotope's tabulated quadrupole moment Q (Stone, IAEA, INDC(NDS)-0833, 2021). A site's number counts its element's sites in the structure's order.", "Spin–orbit coupling is left out, which can move the gradients at and beside Te. In our tests it moved some heavy elements' by next to nothing, and Bi's in Bi₂Se₃ by over half.", "The remaining notes are on the crystal's structure and ground state.", "r²SCAN puts Cu's and Ag's filled d levels too high, so such a compound's gap is typically 0.6 to 1.1 eV too narrow, and can close."], "structure": {"cell": {"a": 6.948, "b": 6.969, "c": 7.043, "beta": 91.28}, "sites": [["Ba", "1a", 0, 0, 0], ["Cu", "2e", 0.2899, 0.309, 0.6973], ["Cu", "2e", 0.2947, 0.6999, 0.7098], ["Cu", "2e", 0.3144, 0.3052, 0.3118], ["Te", "1c", 0.5, 0.206, 0], ["Te", "1c", 0.5, 0.8009, 0], ["Te", "2e", 0.0104, 0.4987, 0.202], ["Te", "2e", 0.2043, 1.001, 0.5064], ["Se", "1d", 0.5, 0.523, 0.5]], "relaxed_in": "r²SCAN", "starting_structure": "a calculated one from the Materials Project"}, "values": {"sites": {"Ba": {"Vzz_1e21_V_per_m2": 1.45, "asymmetry": 0.63, "isotope": "137Ba", "quadrupole_coupling_size_MHz": 8.3, "highest_NQR_line_MHz": 4.42}, "Cu1": {"Vzz_1e21_V_per_m2": 1.59, "asymmetry": 0.29, "Vzz_axis": "towards a neighbouring Te", "isotope": "63Cu", "quadrupole_coupling_size_MHz": 8.48, "highest_NQR_line_MHz": 4.3}, "Cu2": {"Vzz_1e21_V_per_m2": -1.37, "asymmetry": 0.7, "Vzz_axis": "at 15° to its shortest bond (to Se)", "isotope": "63Cu", "quadrupole_coupling_size_MHz": 7.29, "highest_NQR_line_MHz": 3.93}, "Cu3": {"Vzz_1e21_V_per_m2": -2.98, "asymmetry": 0.39, "Vzz_axis": "towards a neighbouring Se", "isotope": "63Cu", "quadrupole_coupling_size_MHz": 15.8, "highest_NQR_line_MHz": 8.12}, "Te1": {"Vzz_1e21_V_per_m2": 49.5, "asymmetry": 0.47}, "Te2": {"Vzz_1e21_V_per_m2": 70.4, "asymmetry": 0.62}, "Te3": {"Vzz_1e21_V_per_m2": 56.6, "asymmetry": 0.4}, "Te4": {"Vzz_1e21_V_per_m2": 57.6, "asymmetry": 0.38}, "Se": {"Vzz_1e21_V_per_m2": -10.1, "asymmetry": 0.69}}}, "ground_state": {"method": "r²SCAN", "program": "dft", "energy_above_hull_meV_per_atom": 39, "magnetic_order": "none"}, "notes_on_the_results": {"notes": ["By Löwdin's projections, Cu1's d orbitals hold 9.81 electrons, and dxy + dx²−y² − (dxz + dyz)/2 − dz² is 0.00, with z along the axis of Vzz; Cu2's d orbitals hold 9.82 electrons, and dxy + dx²−y² − (dxz + dyz)/2 − dz² is 0.00, with z along the axis of Vzz; Cu3's d orbitals hold 9.81 electrons, and dxy + dx²−y² − (dxz + dyz)/2 − dz² is +0.02, with z along the axis of Vzz. These counts move charge from anions to cations, so they compare only between sites with like neighbours, and to about 0.03 electron. A positive imbalance makes Vzz more positive, but uneven p orbitals, which aren't counted, often outweigh it.", "At Ba, Te1, Te2, Te3, Te4 and Se, a coarser mesh of k-points may change the gradient by up to a quarter, or by 0.04 × 10²¹ V/m² where it is small."]}, "run_times": {"this_property": ["r²SCAN single point with electric field gradients, 2 runs (14 atoms): 41 s (250 k-points) and 99 s (588 k-points) on 16 vCPUs (AMD EPYC).", "r²SCAN single point (14 atoms, 250 k-points): 68 s on 16 vCPUs (AMD EPYC).", "Together these used 55 vCPU-minutes."]}}